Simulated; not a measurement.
{"formula": "Y2CoRuZn", "space_group": "Imm2", "property": "plasma frequency and Fermi velocity", "method": {"name": "r²SCAN", "program": "The DFT code and BoltzTraP2 26.3.1", "known_error": "In our tests on 28 metals, its plasma frequencies missed the measured ones by 13% in the median and were mostly too high, most of all in the magnets Fe and FeSn, at 1.7 and 2.6 times the measured."}, "notes": ["BoltzTraP2 interpolated the bands from 1242 irreducible k-points. The sums over the Fermi surface are at 300 K, without spin–orbit coupling. The plasma frequency is Drude's, unscreened. All electrons are taken to have one mean free path λ, which isn't calculated. Correlations that make electrons heavier are left out.", "These are the figures of the magnetic order that is given, and can change much with that order.", "The remaining notes are on the crystal's structure and ground state.", "r²SCAN puts the magnetic metals Cr, Fe and Co too low in energy beside many of their compounds, so one that has been made can seem unstable, most of all where that element is among its competing phases.", "r²SCAN can give a metal moments that are too large, or that the real one lacks, and can choose the wrong order."], "caution": "The crystal's structure or ground state is in some doubt; see the notes after the results.", "structure": {"cell": {"a": 4.326, "b": 8.532, "c": 5.238}, "sites": [["Y", "4d", 0, 0.3033, 0], ["Co", "2a", 0, 0, 0.2501], ["Ru", "2a", 0, 0, 0.7217], ["Zn", "2b", 0, 0.5, 0.4997]], "relaxed_in": "r²SCAN", "starting_structure": "a calculated one from the Open Quantum Materials Database"}, "values": {"plasma_frequency_eV": 3.2, "rms_fermi_velocity_1e5_m_per_s": 3.37, "resistivity_times_mean_free_path_1e-16_ohm_m2": 18.0, "lowest_plasma_frequency_eV": 2.36, "highest_plasma_frequency_eV": 3.78, "resistivity_times_mean_free_path_along_best_axis_1e-16_ohm_m2": 13.2, "resistivity_times_mean_free_path_along_worst_axis_1e-16_ohm_m2": 30.4}, "ground_state": {"method": "r²SCAN", "program": "dft", "energy_above_hull_meV_per_atom": 42, "magnetic_order": "antiferromagnetic", "kind_of_order_is_decided_in_this_method": false}, "notes_on_the_results": {"notes": ["The plasma frequency is 3.78 eV along a, 3.30 along c and 2.36 along b, with a root mean square of 3.20. On their own k-mesh, these sums have 0.67 states per eV and atom at the Fermi level.", "The resistivity times λ is 13.2 × 10⁻¹⁶ Ω m² along a, 17.2 along c and 30.4 along b, with a harmonic mean of 18.0.", "The remaining notes are on the crystal's structure and ground state.", "The magnetic order is undecided, since the lowest states are too close to rank with confidence.", "A non-collinear magnetic order, of which none was calculated, is likely to be lower."]}, "run_times": {"this_property": ["r²SCAN single point with band energies, 8 runs (10 atoms, 512 k-points, spin-polarised): from 30 s (bands at 80 k-points) to 91 s (bands at 621 k-points) on 16 vCPUs, summing to 8.3 min.", "BoltzTraP2, band interpolation and Boltzmann transport, 4 runs (10 atoms, 16 bands): from 5 s (80 irreducible k-points) to 12 s (1,242 irreducible k-points) on 4 vCPUs (AMD EPYC), summing to 29 s.", "Together these used 2.2 vCPU-hours."]}}